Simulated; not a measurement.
{"film": "amorphous In–Ga–Zn oxide (In:Ga:Zn = 2:1:3)", "defect": "one H in an oxygen vacancy", "method": "Plane-wave PAW DFT in VASP 6.6.1, with the potentials In_d, Ga_d_GW, Zn, O and H, at 450 eV, in a periodic amorphous cell of about 72 metal atoms, made self-consistent at the one k-point (¼, ¼, ¼). Each run begins with a rough one in PBEsol, which in a charged cell gives a BRMIX warning, as it starts from neutral atoms. Every run is a single point at a structure that r²SCAN relaxed in our DFT code, in a cell that a learned potential had quenched. A defect's structure is a minimum from a search about one site. It needn't be the lowest there, nor its charge the stable one. The cell has one defect for about 100 O, and a uniform background cancels any charge. Its O are matched to the perfect film's by the least movement, which also names any vacant site, and a distance from the defect is from the nearest of that site and its H. r²SCAN and LAK are meta-GGAs, and HSE06 is a screened hybrid. A shift is a core electron's binding energy, as XPS sees it, less its element's mean in the perfect cell. An initial-state shift has no hole, and is that of the depth of r²SCAN's 1s level, for the metals too. A shift with the hole comes from the cost in total energy of taking an electron from one atom's O 1s, In 3d, Ga 2p or Zn 2p shell and out of the cell, while the valence electrons relax, without spin, and the atoms and the other core electrons are held. That cost less the 1s level's depth is set against its mean over eight O, or two atoms of that metal, drawn at random from the perfect cell, and the difference is added to the initial-state shift. A defect's cell is aligned with the perfect one on the levels of the half of the atoms that lie furthest from the defect. The atoms described are any hydroxyl's O, the nearest metal to any H on metal and, where electrons are trapped, the nearby metal or pair of metals whose spheres gain most s electrons in r²SCAN. Beside an H, those must also match the metals that hold the electrons in our DFT code. If that leaves no O or no metal, the most changed one is added, which is that within 4 Å whose 1s level the defect moves most, up or down. In, Ga and Zn count as bonded to O within 2.65, 2.35 and 2.5 Å, and to H within 2.45, 2.2 and 2.25, and H to O within 1.3.", "film's_making": "The film is modelled by 7 cubic, periodic and stoichiometric cells of 162 atoms, with no surface and no hydrogen of their own. A learned potential cooled each from a melt, at 10 K/ps from 1,900 to 700 K, at no pressure. 3 more of this film's cells were dropped for beginning to crystallise. r²SCAN relaxed the cells to zero pressure, though a cube keeps a shear stress of about 1 GPa, and aged them: it put a vacancy (neutral, and +2) or a proton at each O, or a hydride beside each metal atom, relaxed, undid that and relaxed again, and kept any form that was over 0.04 eV lower with no O–O or metal–metal bond. A wider search can still find lower ones. A sputtered or ALD film isn't made so, and its structure may differ.", "known_errors": "An initial-state shift can have the wrong sign beside a defect: in our first 450 or so defects, r²SCAN's hole added 0.4 to 1.0 eV at a hydroxyl, and took 0.3 to 1.0 eV from a metal with trapped electrons, 0.2 ± 0.1 from a hydride's metal and 0.1 ± 0.2 from an O beside a vacancy. Beside a charged defect that was alone, with no free carriers, the shifts would be roughly 0.2 eV higher for each positive charge and lower for each negative one, which can be 100% of them, and that isn't added. The few drawn atoms leave the zero of the shifts with a hole unsure by about 0.04 eV, or 8% of a shift of 0.5 eV. In five defects' cells, a cutoff of 600 eV or four k-points moved r²SCAN's shifts by at most 0.01 eV, or 2% of their mean size. Between gases, such shifts were within about 5% of those of PySCF with all electrons, though each metal had only two or three gases. No larger cell was tried, and no second code has repeated a film.", "lab_check": "Against hydroxyls' measured O 1s shifts in eight crystalline hydroxides and oxyhydroxides, r²SCAN's were 14% (0.16 eV) off on average, mostly too small, which passes our bar of 25%. LAK's and HSE06's were 12% off. In amorphous InGaZnO₄, ZnGa₂O₄ and ZnAl₂O₄, seven separations of O 1s from a metal's line, less the same in that metal's own oxide, were 92% (0.23 eV) off in r²SCAN, which misses that bar, though the sources themselves scatter by 0.1 to 0.3 eV. The shifts of metal–metal bonds in GaSe and InSe had the right sign and were 33% too small, but are too few for a test. No shift at a vacancy or a hydride was checked.", "series": "XPS shifts: single H atoms in oxygen vacancies in amorphous In–Ga–Zn oxide (In:Ga:Zn = 2:1:3)", "cell": {"name": "cell 2, site 126", "atoms_with_no_defect": "In24 Ga12 Zn36 O90", "side_Å": 12.63, "film's_density_g/cm³": 6.06}, "charge": "+1", "hydrogen_is": "H on metal", "metals_about_the_vacant_site_in_the_perfect_film": "In2Zn2", "atoms_within_4_Å_of_the_defect_or_described_below,_by_their_numbers_in_this_cell,_xyz_in_Å": "the vacant site: 0.34 0.54 0.19; H 161: 0.00 0.00 0.00; Zn 65: -0.64 -0.23 1.60; In 8: 1.56 -0.64 -0.58; In 19: -0.62 2.75 -0.16; O 151: -1.61 1.45 1.33; Zn 36: 1.89 1.52 1.81; O 100: 2.89 0.98 0.25; O 81: 0.95 0.03 2.74; O 114: 0.91 2.51 -1.57; O 77: 0.09 -0.01 -2.85; O 143: 0.52 2.94 1.84; O 119: -1.41 -1.95 1.76; O 153: 1.01 -2.69 -0.93; O 147: -2.08 -2.20 -0.80; Zn 57: -0.38 -3.16 0.51; In 12: -1.48 -1.29 -2.57; O 101: -1.64 2.28 -1.92; O 85: 2.89 -1.64 0.87; Zn 46: -3.12 -1.56 0.71; O 105: 2.87 -0.42 -2.14; Zn 55: 2.09 -1.65 2.64; Zn 52: -1.13 2.64 2.90; O 95: 0.91 -3.20 2.17", "atoms": [{"line": "O 1s of atom 101", "is": "the most changed O within 4 Å", "neighbours_(and_how_many_O_each_metal_has)": "In at 2.00 Å (6 O), In at 2.09 Å (5 O), In at 2.10 Å (6 O)", "from_the_defect_Å": 3.38, "in_the_perfect_film": "In at 2.03 Å (6 O), In at 2.19 Å (6 O), In at 2.20 Å (6 O), In at 2.35 Å (5 O)", "moved_from_there_Å": 0.72, "initial-state_shift_in_r²SCAN_eV": -0.55, "of_which_the_change_from_the_perfect_film_eV": -0.62, "shift_with_the_hole_eV": {"r²SCAN": -0.55, "LAK": -0.55, "HSE06": -0.54}}, {"line": "Zn 2p of atom 65", "is": "the nearest metal to an H on metal", "neighbours": "O at 1.89, 1.96 and 1.97 Å; H at 1.74 Å; nearest metal Zn at 2.96 Å", "from_the_defect_Å": 1.74, "in_the_perfect_film": "O at 1.90, 1.96, 1.99 and 2.02 Å; nearest metal Zn at 2.83 Å", "moved_from_there_Å": 0.1, "initial-state_shift_in_r²SCAN_eV": 0.71, "of_which_the_change_from_the_perfect_film_eV": 0.59, "shift_with_the_hole_eV": {"r²SCAN": 0.41, "LAK": 0.36, "HSE06": 0.39}}], "other_atoms_within_4_Å": {"columns": "the atom (and its neighbours), its distance from the defect in Å, its initial-state shift in r²SCAN, and the change in that from the perfect film, in eV", "rows": ["In 8 (4 O and 1 H, was 5 O) 1.79 0.06 0.29", "In 19 (5 O, was 6 O) 2.44 0.10 0.03", "O 151 (In2Zn2) 2.44 0.28 0.33", "Zn 36 (4 O) 2.44 0.22 0.28", "O 100 (In2GaZn, was InGaZn2) 2.58 -0.36 0.17", "O 81 (InZn3) 2.67 0.48 0.34", "O 114 (In2Ga) 2.70 -0.34 -0.06", "O 77 (In2Zn, was In3Zn) 2.85 -0.26 -0.09", "O 143 (In2Zn2) 2.92 0.13 0.20", "O 119 (InZn3) 2.98 -0.42 -0.16", "O 153 (In2Zn2) 3.02 -0.30 -0.19", "O 147 (In2Zn2, was In2Zn) 3.13 -0.23 -0.07", "Zn 57 (5 O, was 4 O) 3.22 -0.41 -0.10", "In 12 (5 O) 3.23 0.16 -0.15", "O 85 (In2Zn2) 3.42 -0.50 -0.02", "Zn 46 (5 O) 3.56 -0.47 -0.14", "O 105 (In2GaZn) 3.57 -0.09 -0.13", "Zn 55 (5 O) 3.72 -0.13 0.03", "Zn 52 (4 O) 3.72 0.30 0.24", "O 95 (InZn3) 3.97 -0.71 -0.06"]}, "initial-state_shifts_in_r²SCAN_of_the_cell's_89_O": {"mean_change_from_the_perfect_film_of_the_13_within_4_Å_eV": -0.03, "greatest_eV": {"here": 0.86, "at_the_same_sites_in_the_perfect_film": 0.79}, "number_over_+0.8_eV": {"here": 1, "at_the_same_sites_in_the_perfect_film": 0}}, "rough_addition_to_the_shifts_beside_the_defect_if_it_were_alone,_with_no_background_or_free_carriers,_as_a_point_charge_in_the_film's_calculated_static_permittivity_eV": 0.18, "mean_seconds_for_one_hole_on_16_vCPUs,_with_the_last_two_starting_from_r²SCAN's_orbitals": {"the start in PBEsol": 246, "r²SCAN": 408, "LAK": 450, "HSE06": 2594}, "run_times": ["r²SCAN ground state, with core levels and field gradients, in VASP, 2 runs (162 atoms): 733 to 1,687 s each on 16 vCPUs (Intel Xeon).", "single points with a core hole in r²SCAN, then LAK, then HSE06, in VASP, 2 runs (162 atoms): 3,377 to 4,021 s each on 16 vCPUs (AMD EPYC, Intel Xeon).", "LAK ground state, with core levels and field gradients, in VASP (162 atoms): 928 s on 16 vCPUs (AMD EPYC).", "HSE06 ground state, with core levels and field gradients, in VASP (162 atoms): 2,376 s on 16 vCPUs (Intel Xeon)."]}